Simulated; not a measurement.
{"material": "amorphous SiO₂/largely crystalline HfO₂ with an oxide layer of 50% Ag and 50% Y, at 10.9×10¹⁴ cations/cm²", "family": "thinner and thicker dipole layers between amorphous silica and largely crystalline hafnia", "design": {"dopant": "Ag", "codopant": "Y", "share": 50, "cations": 12}, "added_cations_1e14_per_cm2": {"Ag": 5.44, "Y": 5.44}, "method": "Learned potentials made this structure. NEP89 quenched the two films, and PET-MAD relaxed them, and then, with every mass set to 25 u, melted the middle of the stack at 5000 K, held it at 3200 K for 4.5 ps, cooled it to 1400 K in 9 ps and then to 100 K, and relaxed it. r²SCAN at 500 eV (PAW, Γ point, dipole correction) then relaxed it for up to 12 steps, towards 0.12 eV/Å. Atoms tagged 0 stayed where the potentials put them, and those tagged 2 moved as one body. The undoped stacks' and crystalline oxides' values were calculated beforehand in the DFT code, with the same PAW files. A threshold shift is the vacuum step of a blank, which is the same stack with a layer of HfO₂, less this stack's. The blank's layer has as many cations as this one. What HSE06 adds to the blank is taken from a blank with eight. No cell was tested for whether bonds still join the silica to the hafnia.", "check_against_measurements": "At this dose the method failed its check. With La, Al and Y, mean shifts from the blank were 0.37 V off, where predicting no shift gives 0.29, though the three came out in the measured order. From the stack with no layer, which wasn't the check's zero, they were 0.20 V off. The measured values were interpolated or scaled from other doses, and the other elements and quantities are unchecked at this one. No measured shift was compared for Ag. Measured with Y alone, in other stacks: −0.14 V for 0.1 nm of its oxide, and −0.22 V for 0.7 nm (Zheng et al., IEEE Transactions on Electron Devices, 2022).", "limits": "There is no silicon channel, gate metal or fixed charge, and the layer was put at the interface by hand. The potentials have no explicit long-range electrostatics. PET-MAD's energies favour large dipoles more than r²SCAN's do, so it probably exaggerates differences between layers. The slab's free faces can set its gap. The melt's height is fixed by an assumed volume for each oxide, which the added thickness mostly repeats.", "note": "This is one small glass. Its step scatters from glass to glass by 0.6 to 1.2 V, depending on the layer, so only the mean of many is a prediction. A state's shares are as the DFT code divides it among the atoms, and another division would give other shares.", "zero_of_the_shifts": "The blank only adds HfO₂ to HfO₂, which should shift nothing, yet its vacuum step lies 0.41 ± 0.05 V from that of the stack with no layer, for an unknown cause. So the zero of these shifts is unsure by about that much, and those from the blank were mostly more negative than the measured ones.", "threshold_shift_of_all_cells_V": {"mean": -1.019, "standard_error": 0.088, "cells": 117, "mean_from_the_stack_with_no_layer": -0.579}, "r2SCAN": {"vacuum_step_hafnia_less_silica_eV": -0.591, "slab_gap_eV": 2.885, "highest_filled_state_shares": {"Si": 0.01, "O": 0.38, "Hf": 0.01, "Ag": 0.59, "Y": 0.01}, "lowest_empty_state_shares": {"Si": 0.05, "O": 0.48, "Hf": 0.02, "Ag": 0.41, "Y": 0.04}, "threshold_shift_V": -1.032, "largest_force_left_eV_per_angstrom": 0.117, "dopants": {"Ag": {"effective_coordination_number": 2.46, "oxygen_bond_angstrom": 2.185, "share_of_its_oxygens_on_Si": 0.79, "share_of_its_oxygens_on_Hf": 0.14}, "Y": {"effective_coordination_number": 5.33, "oxygen_bond_angstrom": 2.276, "share_of_its_oxygens_on_Si": 0.5, "share_of_its_oxygens_on_Hf": 0.5}}, "Si_O_Si_bridges": 41, "oxygens_on_one_Si": 14, "O_O_bonds": 0}, "structure_from_the_learned_potentials": {"cell_angstrom": [10.5, 10.5, 30.0], "elements": "Si Si O O O O Si Si O Si Si Si O O Si O O O O O Si Si Si O Si Si O O Si Si O Si O O O O O Si Si O O O O O O O O O O O Si O Si O O O Si O O O Si O O O O O O O O Si Si O O O O O Hf Hf Hf O O O Hf O O O O O Hf O Hf O Hf O O O O Hf O O Hf O Hf Hf Hf O O Hf Hf O Hf O O O O O Hf O O O O O Hf Hf Hf O Hf O Hf O O O O O O Hf O O O O O Hf O Hf Ag O O O Y O Ag O Ag O Ag Y O Y Y O O Ag O Y Ag O O Y", "tags": "111011101000100000101010100111110001000011100110010010100101111001100101112111111212122221212121122212221112112222121112212121122211112222221121111111111111111111111111", "positions_angstrom": [[1.734, 0.266, 12.644], [8.109, 1.061, 9.234], [1.814, 5.647, 9.617], [2.651, 1.291, 7.288], [1.482, 9.85, 14.012], [8.704, 9.627, 12.209], [0.613, 10.016, 15.463], [8.625, 1.405, 6.178], [7.634, 7.374, 12.803], [2.862, 2.906, 7.218], [1.826, 6.92, 8.571], [10.411, 3.842, 6.128], [2.407, 6.429, 12.348], [6.499, 3.457, 7.452], [7.624, 4.631, 7.496], [4.256, 3.054, 6.297], [7.015, 5.874, 6.672], [8.949, 10.359, 5.756], [9.54, 9.368, 15.321], [7.37, 8.236, 5.63], [9.246, 0.622, 11.897], [3.783, 0.12, 7.325], [2.979, 4.514, 9.994], [3.461, 9.398, 6.294], [7.929, 9.085, 15.731], [7.291, 8.768, 8.836], [8.755, 1.414, 7.821], [7.725, 4.256, 11.659], [8.388, 3.468, 12.965], [8.349, 3.904, 10.182], [9.873, 4.078, 13.155], [3.852, 6.689, 11.631], [2.096, 7.242, 5.425], [6.136, 8.044, 7.946], [7.091, 1.838, 5.692], [2.276, 4.01, 13.893], [9.135, 4.276, 7.041], [0.604, 6.722, 5.912], [6.324, 7.329, 6.482], [3.176, 3.6, 8.677], [2.676, 1.544, 12.94], [0.267, 0.845, 12.335], [7.495, 2.459, 9.839], [7.843, 4.937, 9.059], [9.776, 2.42, 5.546], [7.615, 8.102, 10.255], [1.692, 8.328, 9.377], [1.421, 3.504, 6.711], [3.222, 7.095, 7.748], [9.921, 3.893, 10.288], [3.409, 7.758, 6.27], [8.639, 8.682, 7.877], [8.484, 8.068, 11.648], [4.869, 7.239, 5.761], [3.941, 8.073, 10.717], [10.0, 7.893, 5.647], [8.78, 8.806, 6.228], [2.366, 10.041, 11.301], [7.026, 10.352, 9.084], [9.868, 7.231, 11.493], [3.04, 3.138, 12.758], [4.929, 6.781, 12.81], [2.343, 3.67, 11.253], [5.224, 0.85, 7.101], [3.758, 9.966, 8.786], [8.766, 7.756, 19.011], [4.182, 5.447, 10.541], [0.204, 5.249, 5.292], [0.657, 6.54, 7.529], [2.952, 9.169, 10.033], [5.748, 2.313, 6.58], [9.259, 0.675, 10.276], [8.815, 5.524, 17.658], [6.307, 2.356, 20.952], [8.05, 2.363, 24.703], [7.681, 9.607, 17.296], [7.715, 5.797, 19.289], [4.971, 4.168, 20.558], [4.936, 7.606, 20.57], [9.136, 5.932, 20.747], [0.764, 6.419, 15.34], [2.801, 5.867, 24.697], [10.303, 7.626, 20.519], [10.492, 2.366, 24.646], [1.146, 0.77, 19.004], [8.052, 5.861, 24.698], [2.794, 9.366, 24.7], [10.446, 7.618, 22.689], [9.197, 7.615, 24.276], [6.121, 7.231, 18.805], [6.61, 9.362, 23.176], [0.892, 2.382, 21.018], [9.198, 0.612, 24.278], [8.772, 3.644, 19.698], [7.723, 4.109, 22.886], [3.01, 6.054, 17.128], [1.147, 9.311, 20.933], [3.944, 0.614, 24.276], [5.196, 0.613, 22.691], [7.725, 0.61, 22.89], [2.388, 2.418, 19.39], [5.197, 7.612, 22.689], [3.944, 7.616, 24.273], [3.947, 4.115, 24.278], [7.763, 9.491, 19.453], [6.426, 9.206, 20.976], [1.115, 4.108, 19.021], [1.361, 5.868, 23.17], [4.694, 7.241, 17.27], [6.351, 5.878, 21.052], [6.61, 5.862, 23.175], [7.724, 7.614, 22.888], [5.196, 4.113, 22.693], [10.448, 0.614, 22.69], [0.89, 7.269, 18.81], [10.493, 5.867, 24.643], [2.438, 5.792, 19.124], [6.25, 0.47, 19.071], [3.555, 7.568, 19.013], [2.474, 7.618, 22.882], [2.476, 0.617, 22.884], [3.733, 1.003, 18.666], [6.61, 2.36, 23.176], [7.362, 2.385, 19.136], [1.358, 9.367, 23.171], [9.174, 9.349, 20.881], [4.842, 0.646, 20.548], [10.488, 9.367, 24.645], [1.361, 2.366, 23.173], [2.799, 2.366, 24.702], [7.089, 2.129, 17.161], [4.964, 6.452, 15.472], [8.774, 0.851, 19.475], [6.327, 4.222, 19.02], [5.235, 9.362, 24.643], [9.198, 4.111, 24.273], [5.241, 2.362, 24.65], [5.243, 5.866, 24.649], [8.046, 9.363, 24.708], [2.475, 4.116, 22.886], [3.894, 9.44, 20.568], [10.388, 4.275, 20.606], [10.447, 4.112, 22.688], [10.462, 0.462, 20.584], [5.742, 8.876, 13.37], [1.214, 9.123, 16.664], [7.429, 3.936, 14.174], [4.587, 3.412, 12.753], [0.47, 5.266, 11.659], [8.398, 1.836, 12.611], [5.73, 2.665, 11.2], [3.614, 4.03, 18.999], [8.271, 4.214, 16.135], [7.847, 7.476, 15.665], [9.078, 1.583, 16.591], [2.767, 5.938, 14.775], [3.817, 5.853, 20.739], [5.78, 0.342, 16.904], [10.085, 7.194, 16.952], [3.696, 2.344, 20.921], [6.761, 9.96, 15.014], [10.244, 7.3, 13.716], [4.327, 9.149, 17.002], [2.502, 9.515, 18.545], [0.364, 2.902, 14.737], [1.164, 5.912, 21.011], [0.495, 1.066, 15.858], [6.614, 6.062, 14.124]]}, "structure_after_r2SCAN": {"cell_angstrom": [10.5, 10.5, 30.0], "elements": "Si Si O O O O Si Si O Si Si Si O O Si O O O O O Si Si Si O Si Si O O Si Si O Si O O O O O Si Si O O O O O O O O O O O Si O Si O O O Si O O O Si O O O O O O O O Si Si O O O O O Hf Hf Hf O O O Hf O O O O O Hf O Hf O Hf O O O O Hf O O Hf O Hf Hf Hf O O Hf Hf O Hf O O O O O Hf O O O O O Hf Hf Hf O Hf O Hf O O O O O O Hf O O O O O Hf O Hf Ag O O O Y O Ag O Ag O Ag Y O Y Y O O Ag O Y Ag O O Y", "tags": "111011101000100000101010100111110001000011100110010010100101111001100101112111111212122221212121122212221112112222121112212121122211112222221121111111111111111111111111", "positions_angstrom": [[1.871, 0.197, 12.57], [8.146, 1.032, 9.235], [1.866, 5.649, 9.612], [2.651, 1.291, 7.288], [1.711, 9.703, 13.868], [8.91, 9.49, 12.104], [0.865, 9.821, 15.324], [8.625, 1.405, 6.178], [7.87, 7.228, 12.704], [2.862, 2.906, 7.218], [1.826, 6.92, 8.571], [10.411, 3.842, 6.128], [2.591, 6.322, 12.264], [6.499, 3.457, 7.452], [7.624, 4.631, 7.496], [4.256, 3.054, 6.297], [7.015, 5.874, 6.672], [8.949, 10.359, 5.756], [9.806, 9.184, 15.106], [7.37, 8.236, 5.63], [9.394, 0.497, 11.811], [3.783, 0.12, 7.325], [3.03, 4.518, 9.967], [3.461, 9.398, 6.294], [8.214, 8.819, 15.538], [7.291, 8.768, 8.836], [8.755, 1.414, 7.821], [7.809, 4.176, 11.667], [8.499, 3.277, 12.91], [8.4, 3.893, 10.156], [9.964, 3.914, 13.103], [3.999, 6.632, 11.51], [2.096, 7.242, 5.425], [6.136, 8.044, 7.946], [7.091, 1.838, 5.692], [2.329, 3.898, 13.801], [9.135, 4.276, 7.041], [0.604, 6.722, 5.912], [6.324, 7.329, 6.482], [3.176, 3.6, 8.677], [2.822, 1.469, 12.855], [0.399, 0.772, 12.275], [7.561, 2.438, 9.833], [7.843, 4.937, 9.059], [9.776, 2.42, 5.546], [7.659, 8.062, 10.22], [1.688, 8.333, 9.349], [1.421, 3.504, 6.711], [3.222, 7.095, 7.748], [9.972, 3.88, 10.234], [3.409, 7.758, 6.27], [8.639, 8.682, 7.877], [8.647, 7.952, 11.526], [4.869, 7.239, 5.761], [3.997, 8.002, 10.595], [10.0, 7.893, 5.647], [8.78, 8.806, 6.228], [2.472, 10.0, 11.23], [7.026, 10.352, 9.084], [10.022, 7.122, 11.297], [3.126, 3.067, 12.68], [5.149, 6.716, 12.61], [2.432, 3.619, 11.201], [5.224, 0.85, 7.101], [3.758, 9.966, 8.786], [9.142, 7.42, 18.787], [4.3, 5.391, 10.421], [0.204, 5.249, 5.292], [0.657, 6.54, 7.529], [2.994, 9.115, 9.98], [5.748, 2.313, 6.58], [9.35, 0.606, 10.194], [9.256, 5.182, 17.458], [6.717, 2.008, 20.696], [8.49, 2.0, 24.425], [8.002, 9.309, 17.099], [8.126, 5.455, 19.068], [5.38, 3.818, 20.288], [5.356, 7.255, 20.309], [9.568, 5.578, 20.493], [1.035, 6.294, 15.088], [3.241, 5.504, 24.419], [10.706, 7.283, 20.262], [10.932, 2.002, 24.368], [1.572, 0.418, 18.743], [8.492, 5.498, 24.42], [3.234, 9.003, 24.423], [10.886, 7.255, 22.412], [9.637, 7.251, 23.998], [6.512, 6.867, 18.543], [7.05, 8.999, 22.898], [1.328, 2.032, 20.738], [9.638, 0.248, 24.0], [9.177, 3.294, 19.461], [8.163, 3.746, 22.609], [3.346, 5.762, 16.883], [1.577, 8.956, 20.642], [4.384, 0.251, 23.998], [5.636, 0.25, 22.414], [8.165, 0.247, 22.612], [2.804, 2.073, 19.095], [5.637, 7.249, 22.411], [4.384, 7.252, 23.995], [4.387, 3.752, 24.0], [8.172, 9.177, 19.214], [6.849, 8.836, 20.717], [1.519, 3.751, 18.733], [1.801, 5.504, 22.892], [5.066, 6.915, 17.039], [6.778, 5.522, 20.789], [7.05, 5.498, 22.897], [8.164, 7.251, 22.61], [5.636, 3.75, 22.415], [10.888, 0.251, 22.412], [1.282, 6.937, 18.55], [10.933, 5.503, 24.365], [2.834, 5.44, 18.884], [6.651, 0.138, 18.852], [3.952, 7.211, 18.781], [2.914, 7.255, 22.604], [2.916, 0.254, 22.607], [4.162, 0.657, 18.36], [7.05, 1.997, 22.898], [7.766, 2.045, 18.894], [1.798, 9.004, 22.893], [9.603, 9.015, 20.623], [5.241, 0.306, 20.298], [10.928, 9.004, 24.368], [1.801, 2.003, 22.895], [3.239, 2.003, 24.424], [7.382, 1.815, 16.939], [5.264, 6.166, 15.227], [9.192, 0.525, 19.225], [6.738, 3.882, 18.768], [5.675, 8.999, 24.366], [9.638, 3.748, 23.996], [5.681, 1.999, 24.372], [5.683, 5.503, 24.371], [8.486, 9.0, 24.431], [2.915, 3.753, 22.609], [4.32, 9.095, 20.301], [10.808, 3.914, 20.33], [10.887, 3.749, 22.41], [10.886, 0.117, 20.313], [5.89, 8.683, 13.332], [1.478, 8.893, 16.481], [7.506, 3.647, 14.114], [4.67, 3.396, 12.709], [0.571, 5.162, 11.664], [8.497, 1.676, 12.508], [5.8, 2.608, 11.176], [4.03, 3.691, 18.717], [8.518, 3.97, 15.967], [8.153, 7.21, 15.471], [9.341, 1.312, 16.361], [3.022, 5.789, 14.603], [4.24, 5.496, 20.483], [6.023, 0.076, 16.729], [10.381, 6.929, 16.76], [4.094, 1.994, 20.637], [7.036, 9.711, 14.851], [10.429, 7.249, 13.556], [4.662, 8.801, 16.765], [2.873, 9.142, 18.322], [0.503, 2.807, 14.732], [1.593, 5.55, 20.729], [0.793, 0.872, 15.714], [6.838, 5.797, 13.856]]}, "run_times": ["melt and quench of 2 cells with the learned potential PET-MAD, 64 runs (168 atoms): 2,908 to 5,626 s each on 4 vCPUs (AMD EPYC, Intel Xeon).", "r²SCAN relaxation, 120 runs (168 atoms): 112 to 866 s each on 16 vCPUs (AMD EPYC, Intel Xeon).", "HSE06 single point, 4 runs (168 atoms): 666 to 1,757 s each on 16 vCPUs (AMD EPYC, Intel Xeon)."]}